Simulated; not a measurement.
{"formula": "In4As3P", "space_group": "Pmm2", "property": "point defect", "of": {"defect": "interstitial P"}, "method": {"name": "HSE06 supercell at one k-point, with the atoms held where r²SCAN+rVV10 left them after a search in PBEsol, and corrected for its size", "program": "VASP 6.6.1, with our DFT code for the band gap and the permittivities, and pydefect 0.10.1 for the correction", "known_error": "This sort of defect wasn't checked systematically, but donors' levels deeper than 0.1 eV were 0.3 eV from measured ones on average, and anion vacancies' 0.5 eV."}, "notes": ["A shallow level's depth isn't the hybrid's own, since the model takes its mass and permittivity from the study in r²SCAN."], "caution": "Some of these results are doubtful; see the notes after them.", "values": {"host_band_gap_eV": 0.64, "stable_charges": [1, 0], "transition_levels": [{"charges": "+1/0", "above_valence_band_eV": 0.64, "below_conduction_band_eV": 0.0, "kind": "shallow donor"}]}, "structure": {"cell": {"a": 4.264, "b": 8.531, "c": 6.032}, "sites": [["In", "1a", 0, 0, 0], ["In", "1b", 0, 0.5, 0.0151], ["In", "2h", 0.5, 0.2559, 0.4998], ["As", "1c", 0.5, 0, 0.2544], ["As", "2g", 0, 0.2536, 0.7538], ["P", "1d", 0.5, 0.5, 0.2532]], "relaxed_in": "r²SCAN+rVV10", "starting_structure": "a calculated one from the Materials Project"}, "ground_state": {"method": "r²SCAN+rVV10", "program": "our DFT code", "energy_above_hull_meV_per_atom": 2, "magnetic_order": "none"}, "notes_on_the_results": {"notes": ["Charges from +3 to −3 were calculated, in a supercell of 48 atoms whose images lie 10.4 Å apart. There, at one mean-value k-point, away from Γ, VASP relaxed 24 defect structures with PBEsol, and then, with r²SCAN+rVV10, the best at each charge that the defect held. A relaxation stops, often at its first step in the second functional, once it is predicted to gain under 4 meV more in the first or 8 meV in the second, and that gain is counted. One that runs out of steps may have up to 50 meV left. The size correction (after Kumagai and Oba) uses a static permittivity of 13.7 to 14.4 by axis, from our DFT code's perturbation theory with r²SCAN. That functional gives this crystal a direct gap of only 0.36 eV, so the permittivity is a rough one, from a coarse k-mesh that avoids the points of high symmetry.", "VASP then ran HSE06 on five of the defect's structures and on the perfect cell, with the atoms held. Those are the states that were stable in r²SCAN or might become so, and the hybrid hasn't tested any other charge. The valence-band top is the perfect cell's highest level, moved by r²SCAN's step from its k-point to the true top, and the gap of 0.6 eV is HSE06's by our DFT code.", "As the Fermi level rises through the gap, the defect's charge goes from +1 to 0. (+1/0) is shallow: no deeper state of its electron was found, and a hydrogen-like model with a calculated band mass of 0.057 free-electron masses binds it by under 0.01 eV. No negative state was found to be stable in the gap (though the crossing (+1/−1) lies only 0.20 eV inside the conduction band).", "Counting from the valence-band top, the study from r²SCAN+rVV10's energies, in the same gap, has (+1/0) at 0.61 eV.", "At a charge of +1, it has 2 As at 2.36 Å and 1 In at 2.46 Å, and one In atom has moved 1.0 Å away from it.", "Only its likeliest places were calculated, so a lower one may have been missed. With so narrow a gap in r²SCAN the bands are far from parabolic, so the band mass is rough, and so is a shallow level's depth. Only the nearest neighbours are listed, so longer bonds may be left out.", "The remaining notes are on the crystal's structure and ground state.", "In r²SCAN+rVV10, a gap as narrow as this crystal's is often half the real one, or less."]}, "run_times": {"this_property": ["Our DFT code, r²SCAN single point, 2 runs (8 atoms): 10 s (54 k-points) and 20 s (180 k-points) on 4 vCPUs (AMD EPYC).", "Our DFT code, r²SCAN single point with band energies (8 atoms, 108 k-points, bands at 135 k-points): 10 s on 16 vCPUs (AMD EPYC).", "Our DFT code, r²SCAN single point with band energies, 3 runs (8 atoms, 108 k-points): from 10 s (bands at 4 k-points) to 14 s (bands at 17 k-points) on 4 vCPUs (AMD EPYC), summing to 35 s.", "Our DFT code, HSE06 single point with band energies (8 atoms, 108 k-points, bands at 3 k-points): 2.3 min on 16 vCPUs (AMD EPYC).", "Our DFT code, r²SCAN DFPT permittivity and Born charges with their ground state (8 atoms, 54 k-points): 87 s on 16 vCPUs (AMD EPYC).", "Our DFT code, r²SCAN DFPT Γ-point phonons with their ground state (8 atoms, 54 k-points): 7.7 min on 16 vCPUs (AMD EPYC).", "pydefect, finite-size charge corrections, 40 runs: 2 to 4 s each on 4 vCPUs (AMD EPYC), summing to 1.7 min.", "Its runs, timed or not, include those on the perfect crystal, and the semilocal search for the defect's structures."]}}